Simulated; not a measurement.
{"formula": "Ca9B2C4Cl8", "space_group": "Cmcm", "property": "refractive index and optical absorption", "method": {"name": "r²SCAN by independent particles, moved to HSE06's gap, without excitons, local fields, phonons or spin–orbit coupling", "program": "dft", "known_error": "In our tests on 54 crystals with direct gaps over 1.2 eV, it missed the refractive index measured below the gap by 3% on average, while Abbe numbers were about a quarter too high, and absorption near the edge was often only half the measured."}, "notes": ["Local fields, which are strong in a molecule or a molecular ion, would lower the index most along its bonds, and can halve the birefringence.", "The onsets share the error of HSE06's gap. In our tests on 150 semiconductors to which it gave 1 to 4 eV, HSE06 missed the measured gap by 0.3 eV on average, and was up to about 1 eV too narrow in ionic ones.", "Coordinates of k are in the reciprocal axes of the conventional cell.", "The remaining notes are on the crystal's structure and ground state.", "The gap in r²SCAN is typically 20 to 30% too narrow, by our tests."], "structure": {"cell": {"a": 11.607, "b": 13.424, "c": 12.1}, "sites": [["Ca", "4c", 0, 0.1204, 0.25], ["Ca", "8f", 0, 0.3418, 0.0919], ["Ca", "8g", 0.1859, 0.6209, 0.25], ["Ca", "16h", 0.1806, 0.1512, 0.5503], ["B", "8g", 0.1664, 0.252, 0.25], ["C", "16h", 0.1699, 0.2334, 0.1321], ["Cl", "4a", 0, 0, 0], ["Cl", "4c", 0, 0.4883, 0.25], ["Cl", "8e", 0.3403, 0, 0], ["Cl", "8f", 0, 0.2759, 0.6204], ["Cl", "8g", 0.1615, 0.9627, 0.25]], "relaxed_in": "r²SCAN", "starting_structure": "a measured one from the Crystallography Open Database"}, "values": {"refractive_index_at_long_wavelengths": 2.09, "electronic_permittivity": 4.35, "refractive_index_at_589_nm": 2.26, "refractive_index_at_589_nm_by_polarisation": {"along a": 2.09, "along b": 2.07, "along c": 2.59}, "birefringence_at_long_wavelengths": 0.271, "birefringence_at_589_nm": 0.525, "abbe_number": null, "onset_of_direct_absorption_at_1_per_μm_eV": 2.4, "onset_above_band_gap_eV": 0.25, "onset_of_direct_absorption_at_10_per_μm_eV": 2.86, "direct_absorption_at_589_nm_per_μm": 0, "efficiency_of_an_ideal_solar_cell_0.5_μm_thick_by_direct_absorption_percent": 12.6}, "ground_state": {"method": "r²SCAN", "program": "dft", "energy_above_hull_meV_per_atom": 0, "magnetic_order": "none"}, "notes_on_the_results": {"notes": ["Every transition is moved up by 0.54 eV, which makes the least direct gap 2.20 eV, as in HSE06. The band gap in HSE06 is 2.15 eV, and without phonons nothing is absorbed between the two.", "The transition across r²SCAN's least direct gap, at the zone-boundary point k = (0, 1, 0), is forbidden or nearly so: its Kane energy 2|p|²/m is under 0.01 eV. The first transition at that point whose mean Kane energy is 1 eV or more lies 1.15 eV higher.", "Some polarisation reaches 1 per μm at 2.38 eV, and at 2.93 eV all of them do, a spread of 0.55 eV. By axis, it is first reached at 2.92 eV along a, 2.82 eV along b and 2.38 eV along c.", "Up to 9 eV, the mean ε₂, smoothed by 0.1 eV, has peaks of 3.0 at 3.2 eV and 3.5 at 5.8 eV.", "The mean index rises by 0.2794 from 656 to 486 nm, for an Abbe number of 4.5, which doesn't count, since the crystal absorbs at or near those wavelengths.", "Sunlight (AM1.5G) offers 11.5 mA/cm² above the band gap of 2.15 eV, of which a film 500 nm thick on a mirror, with no reflection at its front, absorbs 7.5. With only the radiative loss of a perfect absorber with that gap, a film's efficiency would be 12.6%."]}, "run_times": {"this_property": ["HSE06 single point with band energies (46 atoms, 8 k-points, bands at 3 k-points): 44 s on 32 vCPUs (AMD EPYC).", "r²SCAN single point with independent-particle optics (46 atoms, 32 k-points, 437 bands, k·p interpolation between the k-points): 2.1 min on 16 vCPUs (AMD EPYC).", "r²SCAN single point with independent-particle optics (46 atoms, 32 k-points, 1 k-point for the optics, 163 empty bands): 41 s on 16 vCPUs (AMD EPYC).", "Together these used 68 vCPU-minutes."]}}